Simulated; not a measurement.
{"formula": "Ba6AsTe2Br3", "space_group": "C2/m", "property": "relaxed structure and formation energy", "method": {"name": "r²SCAN+rVV10", "program": "dft"}, "notes": ["A learned potential took the relaxation's first steps, and DFT finished it. No distortion of lower symmetry was looked for, except any that an order of spins or orbitals brings, so the crystal may be unstable against one.", "The values with spin–orbit coupling rest on a further run, with no atom moved. All the others leave it out.", "The hull is built from a list of measured and predicted phases of these elements, in the same method. Most of those were relaxed by a learned potential and then loosely by DFT, which in a few left the potential's cell as it was.", "The states at the Fermi level are averaged over about 0.1 eV.", "A label such as Ba1 counts that element's sites, in the structure's order.", "Our list of phases has no other structure of this formula, so none was compared."], "structure": {"cell": {"a": 8.394, "b": 14.513, "c": 8.088, "beta": 110.18}, "sites": [["Ba", "4i", 0.2353, 0, 0.758], ["Ba", "8j", 0.2384, 0.1581, 0.2407], ["As", "2a", 0, 0, 0], ["Te", "4g", 0, 0.3338, 0], ["Br", "2d", 0, 0.5, 0.5], ["Br", "4h", 0, 0.1712, 0.5]], "relaxed_in": "r²SCAN+rVV10", "before_relaxation": {"source": "a calculated one from the Alexandria database", "space_group": "C2/m", "cell": {"a": 8.484, "b": 14.666, "c": 8.278, "beta": 109.96}, "sites": [["Ba", "4i", 0.2364, 0, 0.763], ["Ba", "8j", 0.2368, 0.158, 0.2364], ["As", "2a", 0, 0, 0], ["Te", "4g", 0, 0.3336, 0], ["Br", "2d", 0, 0.5, 0.5], ["Br", "4h", 0, 0.1702, 0.5]]}}, "values": {"formation_energy_eV_per_atom": -1.978, "energy_above_hull_meV_per_atom": 7, "cohesive_energy_eV_per_atom": 4.13, "band_gap_eV": 0.0, "states_at_fermi_level_per_eV_per_atom": 0.36, "unenhanced_sommerfeld_coefficient_mJ_per_K2_per_mol_of_atoms": 0.85, "density_g_per_cm3": 5.01, "volume_Å3_per_atom": 38.53, "magnetic_order": "none", "formation_energy_with_spin_orbit_eV_per_atom": -1.975, "band_gap_with_spin_orbit_eV": 0.0, "states_at_fermi_level_with_spin_orbit_per_eV_per_atom": 0.36, "dimensions_of_bonding": 3, "is_polar": false, "nearest_neighbours_Å": {"Ba–As": 3.22, "Ba–Br": 3.36, "Ba–Te": 3.4}, "neighbours": {"Ba1": "1 As at 3.22 Å, 2 Te at 3.40 Å and 3 Br (2 at 3.40 and 1 at 3.53 Å) [BaAsTe₂Br₃ octahedron, angles 85 to 94°]", "Ba2": "1 As at 3.22 Å, 3 Br (1 at 3.36, 1 at 3.37 and 1 at 3.49 Å) and 2 Te at 3.40 and 3.41 Å [BaAsBr₃Te₂ octahedron, angles 86 to 94°]", "As": "6 Ba at 3.22 Å", "Te": "6 Ba (4 at 3.40 and 2 at 3.41 Å)", "Br1": "6 Ba (4 at 3.36 and 2 at 3.53 Å)", "Br2": "6 Ba (2 at 3.37, 2 at 3.40 and 2 at 3.49 Å)"}, "lowest_mixture_of_other_formulas": [{"formula": "Ba3AsBr2", "space_group": "C2/m", "share_of_atoms": 0.5, "formation_energy_eV_per_atom": -1.912, "structure_is_by_analogy": true}, {"formula": "Ba6Te5Br", "space_group": "C2/m", "share_of_atoms": 0.4, "formation_energy_eV_per_atom": -2.095, "structure_is_from": "Alexandria"}, {"formula": "BaBr2", "space_group": "Pnma", "share_of_atoms": 0.075, "formation_energy_eV_per_atom": -2.556, "structure_is_from": "the Materials Project"}, {"formula": "Ba", "share_of_atoms": 0.025}], "energy_above_that_mixture_meV_per_atom": 7}, "notes_on_the_results": {"notes": ["Through its 1 As, 2 Te and 3 Br, each Ba shares edges with 12 Ba, and corners with 6 Ba (Ba–As/Te/Br–Ba 174 to 180°).", "The formation energy is relative to bcc Ba, grey As, trigonal Te and solid Br₂.", "No moments survive from a start with parallel spins."], "on_the_method": {"known_error": "On compounds with a large volume per atom in our tests, it missed measured formation enthalpies by 0.06 eV per atom and volumes by 1.7% on average. Its competing phases and elements may have used any of our builds. Put on one zero, their energies agreed within 0.13 meV per atom in nine of ten, but about one magnetic run in fifty ended in another state."}}, "run_times": {"relaxation_and_ground_state": ["The learned potential PET-MAD, first guess at the structure, which DFT may not use (12 atoms): 13 s on 4 vCPUs (AMD EPYC).", "r²SCAN+rVV10 single point (12 atoms, 3×3×3 k-mesh, spin-polarised): 24 s on 4 vCPUs (Intel Xeon).", "r²SCAN+rVV10 single point, 2 runs (12 atoms, 80 k-points, light settings): 11 s (spin-polarised) and 11 s on 16 vCPUs (Intel Xeon).", "r²SCAN+rVV10 relaxation, 2 runs (12 atoms): 18 s (100 k-points, 6 steps) and 26 s (6×6×6 k-mesh, 2 steps) on 16 vCPUs (Intel Xeon).", "r²SCAN+rVV10 single point with band energies (12 atoms, 5×5×5 k-mesh, bands at 150 k-points): 12 s on 16 vCPUs (AMD EPYC).", "r²SCAN+rVV10 single point with density of states (12 atoms, 36 k-points, 288-point k-mesh for the density of states): 20 s on 16 vCPUs (Intel Xeon).", "r²SCAN+rVV10+SOC single point with density of states (12 atoms, 36 k-points, 288-point k-mesh for the density of states): 57 s on 16 vCPUs (Intel Xeon).", "Together these used 44 vCPU-minutes."]}}